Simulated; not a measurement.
{"formula": "Mg4RhGa", "space_group": "I4/mcm", "property": "Bader charges", "method": {"name": "r²SCAN, with Bader's analysis of the density", "program": "our DFT code", "known_error": "In our tests on over 100 crystals, our DFT code's and VASP's mean charges of an element differed by 0.01 e in the median, and by about 0.3 e at most, in perchlorates, where our DFT code's match a calculation with all the electrons."}, "notes": ["A Bader charge is not an oxidation state: in a salt it's usually smaller, and in an alloy it also counts how the atoms share the space.", "Our own script averages the atoms' charges, and gives any maximum of the density on a bond between two like atoms of a non-metal or metalloid to those atoms.", "Electrons between the atoms, as in an electride, count as an atom's unless the density has a maximum there."], "structure": {"cell": {"a": 6.51, "c": 10.872}, "sites": [["Mg", "16l", 0.1726, 0.6726, 0.1377], ["Rh", "4a", 0, 0, 0.25], ["Ga", "4c", 0, 0, 0]], "relaxed_in": "r²SCAN", "starting_structure": "a calculated one from the Alexandria database"}, "values": {"mean_charges_e": {"Mg": 1.35, "Rh": -3.44, "Ga": -1.95}, "mean_basin_volumes_Å3": {"Mg": 9.1, "Rh": 42.3, "Ga": 36.6}}, "ground_state": {"method": "r²SCAN", "program": "our DFT code", "energy_above_hull_meV_per_atom": 66, "magnetic_order": "none"}, "run_times": {"this_property": ["Our DFT code, r²SCAN single point with Bader charges (12 atoms, 432 k-points): 61 s on 4 vCPUs (Intel Xeon)."]}}